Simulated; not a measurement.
{"formula": "MgHfPt", "space_group": "P4/nmm", "property": "electric field gradients and quadrupole couplings", "method": {"name": "r²SCAN", "program": "dft", "known_error": "These runs use's own PAW data, which differ from the ground state's."}, "notes": ["The gradients are for atoms at rest. Vzz is the tensor's principal value of largest size. A coupling is the size of eQVzz/h, for the isotope's tabulated quadrupole moment Q (Stone, IAEA, INDC(NDS)-0833, 2021).", "Spin–orbit coupling is left out, which can move the gradients at and beside Hf and Pt. In our tests it moved some heavy elements' by next to nothing, and Bi's in Bi₂Se₃ by over half.", "We haven't compared a gradient at Pt with measurement, so the known error doesn't cover it."], "caution": "Some of these results are doubtful; see the notes after them.", "structure": {"origin_choice": 2, "cell": {"a": 3.906, "c": 7.406}, "sites": [["Mg", "2a", 0.75, 0.25, 0], ["Hf", "2c", 0.25, 0.25, 0.358], ["Pt", "2c", 0.25, 0.25, 0.7198]], "relaxed_in": "r²SCAN", "starting_structure": "a calculated one from the Alexandria database"}, "values": {"sites": {"Mg": {"Vzz_1e21_V_per_m2": -1.19, "asymmetry": 0.0, "isotope": "25Mg", "quadrupole_coupling_size_MHz": 5.75, "highest_NQR_line_MHz": 1.72}, "Hf": {"Vzz_1e21_V_per_m2": 5.15, "asymmetry": 0.0, "isotope": "177Hf", "quadrupole_coupling_size_MHz": 420, "highest_NQR_line_MHz": 90.0}, "Pt": {"Vzz_1e21_V_per_m2": -6.24, "asymmetry": 0.0, "Vzz_axis": "along c (towards a neighbouring Hf)"}}}, "ground_state": {"method": "r²SCAN", "program": "dft", "energy_above_hull_meV_per_atom": 66, "magnetic_order": "none"}, "notes_on_the_results": {"notes": ["By Löwdin's projections in the DFT code, Pt's d orbitals hold 9.01 electrons, and dxy + dx²−y² − (dxz + dyz)/2 − dz² is +0.01, with z along the axis of Vzz. These counts move charge from anions to cations, so they compare only between sites with like neighbours, and to about 0.03 electron. A positive imbalance makes Vzz more positive, but uneven p orbitals, which aren't counted, often outweigh it.", "The gradient at Pt is what is left of large parts that cancel.", "At Mg and Hf, a coarser mesh of k-points may change the gradient by up to a quarter, or by 0.04 × 10²¹ V/m² where it is small.", "The remaining notes are on the crystal's structure and ground state.", "The crystal lies 66 meV per atom above another structure of this formula, one built by analogy with a form of CaPtGa, in space group Pnma."]}, "run_times": {"this_property": ["r²SCAN single point with electric field gradients (6 atoms, 3,584 k-points): 93 s on 4 vCPUs (Intel Xeon).", "r²SCAN single point with electric field gradients on a coarser k-mesh as a check (6 atoms, 1,536 k-points): 21 s on 4 vCPUs (Intel Xeon).", "r²SCAN single point (6 atoms, 810 k-points): 28 s on 4 vCPUs (Intel Xeon).", "Together these used 9.5 vCPU-minutes."]}}